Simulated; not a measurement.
{"formula": "CuScSb2S5", "space_group": "Cmc2_1", "property": "electric field gradients and quadrupole couplings", "method": {"name": "r²SCAN+rVV10", "program": "dft", "known_error": "In our tests on 74 crystals, 83 quadrupole couplings of various elements lay typically 10% from the measured ones, and within 25% four times in five, though small ones can be far off."}, "notes": ["The gradients are for atoms at rest. Vzz is the tensor's principal value of largest size. A coupling is the size of eQVzz/h, for the isotope's tabulated quadrupole moment Q (Stone, IAEA, INDC(NDS)-0833, 2021). A site's number counts its element's sites in the structure's order.", "Spin–orbit coupling is left out, which can move the gradients at and beside Sb. In our tests it moved some heavy elements' by next to nothing, and Bi's in Bi₂Se₃ by over half.", "The remaining notes are on the crystal's structure and ground state.", "r²SCAN+rVV10 puts Cu's and Ag's filled d levels too high, so such a compound's gap is typically 0.6 to 1.1 eV too narrow, and can close."], "caution": "Some of these results are doubtful; see the notes after them.", "values": {"sites": {"Cu": {"Vzz_1e21_V_per_m2": -1.25, "asymmetry": 0.82, "Vzz_axis": "at 57° to its shortest bond (to S)", "isotope": "63Cu", "quadrupole_coupling_size_MHz": 6.67, "highest_NQR_line_MHz": 3.69}, "Sc": {"Vzz_1e21_V_per_m2": -0.76, "asymmetry": 0.51, "isotope": "45Sc", "quadrupole_coupling_size_MHz": 4.05, "highest_NQR_line_MHz": 0.845}, "Sb1": {"Vzz_1e21_V_per_m2": -20.0, "asymmetry": 0.15, "isotope": "121Sb", "quadrupole_coupling_size_MHz": 262, "highest_NQR_line_MHz": 78.4}, "Sb2": {"Vzz_1e21_V_per_m2": -21.1, "asymmetry": 0.33, "isotope": "121Sb", "quadrupole_coupling_size_MHz": 277, "highest_NQR_line_MHz": 81.3}, "S1": {"Vzz_1e21_V_per_m2": -13.0, "asymmetry": 0.29, "isotope": "33S", "quadrupole_coupling_size_MHz": 21.8, "highest_NQR_line_MHz": 11.1}, "S2": {"Vzz_1e21_V_per_m2": -11.0, "asymmetry": 0.34, "isotope": "33S", "quadrupole_coupling_size_MHz": 18.5, "highest_NQR_line_MHz": 9.43}, "S3": {"Vzz_1e21_V_per_m2": -2.22, "asymmetry": 0.87, "isotope": "33S", "quadrupole_coupling_size_MHz": 3.73, "highest_NQR_line_MHz": 2.09}, "S4": {"Vzz_1e21_V_per_m2": 11.7, "asymmetry": 0.05, "isotope": "33S", "quadrupole_coupling_size_MHz": 19.6, "highest_NQR_line_MHz": 9.81}, "S5": {"Vzz_1e21_V_per_m2": 12.3, "asymmetry": 0.32, "isotope": "33S", "quadrupole_coupling_size_MHz": 20.6, "highest_NQR_line_MHz": 10.5}}}, "structure": {"cell": {"a": 3.777, "b": 17.925, "c": 11.718}, "sites": [["Cu", "4a", 0, 0.0737, 0], ["Sc", "4a", 0, 0.2997, 0.4495], ["Sb", "4a", 0, 0.3491, 0.7845], ["Sb", "4a", 0, 0.4123, 0.1866], ["S", "4a", 0, 0.0058, 0.163], ["S", "4a", 0, 0.1524, 0.4346], ["S", "4a", 0, 0.189, 0.0922], ["S", "4a", 0, 0.2115, 0.795], ["S", "4a", 0, 0.4412, 0.395]], "relaxed_in": "r²SCAN+rVV10", "starting_structure": "a calculated one from the Alexandria database"}, "ground_state": {"method": "r²SCAN+rVV10", "program": "dft", "energy_above_hull_meV_per_atom": 16, "magnetic_order": "none"}, "notes_on_the_results": {"notes": ["By Löwdin's projections, Cu's d orbitals hold 9.74 electrons, and dxy + dx²−y² − (dxz + dyz)/2 − dz² is 0.00, with z along the axis of Vzz. These counts move charge from anions to cations, so they compare only between sites with like neighbours, and to about 0.03 electron. A positive imbalance makes Vzz more positive, but uneven p orbitals, which aren't counted, often outweigh it.", "Where the asymmetry is near 1, Vzz's sign and axis say little."]}, "run_times": {"this_property": ["r²SCAN+rVV10 single point with electric field gradients (18 atoms, 120 k-points): 15 s on 16 vCPUs (AMD EPYC).", "r²SCAN+rVV10 single point (18 atoms, 120 k-points): 23 s on 16 vCPUs (AMD EPYC).", "Together these used 10 vCPU-minutes."]}}